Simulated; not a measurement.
{"title": "Co-reactant's ligand exchange, on α-cristobalite SiO₂(101) with 4.9 single silanols per nm²: first GaMe₃ binds at O–H and loses Me as CH₄; and in this step H₂O₂ replaces the grafted group's Me with OOH, releasing CH₄", "sort": "co-reactant's ligand exchange", "process": "Steps of this sort occur in a co-reactant's half-cycle of atomic layer deposition. These molecules and this surface are one of many combinations that were calculated for comparison, and need not be a working process.", "equation": "O–GaMe₂* + H₂O₂ → O–GaMe(OOH)* + CH₄", "notation": "A star marks what is bound to the surface. The atoms before a grafted atom count the surface's hydrogens that its ligands have taken, and it may be bonded to more. Me is methyl.", "surface": "α-cristobalite SiO₂(101) with 4.9 single silanols per nm², carrying the product of O–H* + GaMe₃ → O–GaMe₂* + CH₄. Its Ga atom is bonded to one O and one OH of the face's own", "molecules": ["GaMe₃, trimethylgallium (TMGa)", "H₂O₂, hydrogen peroxide", "CH₄, methane"], "series": [{"series": "on α-cristobalite SiO₂(101) with 4.9 single silanols per nm²: first MMe₃ binds at O–H and loses Me as CH₄; and in this step H₂O₂ replaces the grafted group's Me with OOH, releasing CH₄", "what_changes": "the central atom M", "here": "Ga"}, {"series": "on α-cristobalite SiO₂(101) with 4.9 single silanols per nm²: first GaL₃ binds at O–H and loses L as HL; and in this step H₂O₂ replaces the grafted group's L with OOH, releasing HL", "what_changes": "the ligand L", "here": "Me"}, {"series": "on α-cristobalite SiO₂(101) with 4.9 single silanols per nm²: first GaMe₃ binds at O–H and loses Me as CH₄; and in this step HY replaces the grafted group's Me with Y, releasing CH₄", "what_changes": "the molecule HY", "here": "H₂O₂"}], "method": {"slab": "The slab was cut from the bulk crystal, with two sheets of tetrahedra. Its lowest layers are held at the bulk's places, and their cut bonds are capped with H. Its top was annealed with the learned potential PET-MAD-S 1.6, and r²SCAN+rVV10 then chose among several forms. The cell has r²SCAN+rVV10's own lattice constants. For this record DFT relaxed all but the 40 held atoms of the slab's 120 (GaSi₃₂C₂H₂₁O₆₄), in a periodic cell of 12.86 by 12.86 Å at 99° (1.63 nm²) that is 25 Å high. Any DFT that went into making the slab beforehand, as for its lattice constants, was done in our DFT code, another plane-wave PAW code.", "dft": "Plane-wave PAW DFT in VASP 6.6.1, with a cutoff of 500 eV, the Γ point alone, Gaussian smearing of 0.01 eV and a dipole correction. Each gas is one molecule in a box, at the same cutoff. The PAW datasets are VASP's C_GW_new, Ga_d, H_GW, O_GW_new and Si, whose projectors are applied in real space on slabs. Structures were converged on r²SCAN+rVV10's own forces, to 0.03 eV/Å unless a doubt says otherwise, by our optimiser, in which a learned potential only chooses the next point. Each energy is then a single point from a fresh start, with its total moment held at a whole number. Where a closed shell on a slab had orbitals that polarise easily, or a narrow gap, a start with opposed moments was tried too, and a triplet if that won, if the gap was narrow or, in r²SCAN+rVV10, if one atom had filled and empty levels close together. A molecule with a small gap was tried at other total moments. Other methods began from r²SCAN+rVV10's moments, and on a slab kept an open shell's total. The lowest state is given, and that search can miss a lower one. The values in HSE06-D3(BJ), rev-vdW-DF2 and RPBE are such single points on r²SCAN+rVV10's structures, and not those methods' own minima or saddles. RPBE has no dispersion term, so can put a state that dispersion binds, as it does a large adsorbed molecule, far too high. Short launches in RPBE start each run, seed its spins, and print the charges of r²SCAN+rVV10's orbitals, which they then hold still. Their energies and forces, of which VASP can warn, aren't used.", "search": "Paths were searched with the potential PET-MAD (PET-MAD-S 1.6, learned from r²SCAN without spin), with D3(BJ) added. From 6 choices of reacting atoms it relaxed 213 poses with the bonds half made, tried to climb from 32 of them to saddles, and drove the bonds from 20 other starts, and found 39 paths, repeats included. The choices were of these sorts: at the grafted Ga, with the molecule's hydrogen going straight to the Me; at the grafted Ga, with the molecule's proton passed on by an OH bonded to one Si; at the grafted Ga, with the molecule's proton passed on by an OH bonded to one Ga and one Si. A second learned potential made 179 further searches for saddles and relaxed 200 poses of the adsorbed gas. The path that is given began as the second potential's proposal. 10 of the lowest paths were then tried in DFT. The record gives one that runs downhill from the gas if there is one, and otherwise the lowest, preferring those without side reactions. Each saddle has a negative curvature in DFT, and was followed down on both sides. A lower path, or another reaction altogether, may exist. Any barrier between the gas and the path's start wasn't searched for in DFT.", "clusters": "A value “on a cluster” is the slab's in HSE06-D3(BJ), plus the named method's less HSE06-D3(BJ)'s on C2H17GaO5Si2, which is cut from each structure around the reacting atoms, with H on its 7 cut bonds. A gas is its own cluster. Those runs are PySCF's, all-electron and scalar-relativistic (X2C), with density fitting and no counterpoise correction. The functionals are in x2c-TZVPPall with added diffuse functions, and the VV10 and rVV10 terms are evaluated on densities that were converged without them. CCSD(T) is on restricted Hartree–Fock orbitals in x2c-TZVPPall, with a frozen core, and without the empty natural orbitals that MP2 and HSE06 hardly fill. MP2 adds those orbitals and the step to x2c-QZVPPall with diffuse functions, without extrapolating. Whatever the cluster leaves out, such as most of a molecule's binding by dispersion, stays the hybrid's. As a test of the cut, the change from r²SCAN+rVV10 to HSE06-D3(BJ) in the barrier differs by 0.02 eV between cluster and slab, or 2% of that value. In six other cases, ωB97M-V's values on a cluster lay a mean 0.07 eV (6%) from its values on the whole slab in our DFT code, mostly binding more, and 0.19 eV (25%) for one adsorption.", "zero_point_terms": "They are harmonic, from the vibrations of 19 atoms at and around the reacting bonds, with all the others held. Each is for r²SCAN+rVV10's own states, and needn't suit a method whose value is between others. DFT's are from central differences of 0.03 Å, which soften the turning of an X–H, so that a free H₂'s or HF's reads up to about 200i cm⁻¹. "}, "known_errors": ["This sort of step missed our check against measurements. Against 4 measured apparent activation energies, of silanes with silica's OH and of water with Al–CH₃, with zero-point terms added, r²SCAN+rVV10 was off by 0.27 eV on average (31% of their mean size), and too low in 2. On the same structures the error was 0.26 eV (30%) in HSE06-D3(BJ), 0.28 eV (33%) in rev-vdW-DF2, 0.48 eV (56%) in RPBE. Of 5 differences over 0.3 eV between those cases, r²SCAN+rVV10 had the right sign in 3, and was off by 0.45 eV (55%) on average. One reference was measured in supercritical CO₂, and one is our slope through two measured rates. No barrier of a metal precursor, or on a nitride, was checked. As a rough test of energies, one molecule's ligand exchanges in r²SCAN+rVV10 released this share of a whole cycle's measured heat, which includes the film's condensation: 72% for Al₂O₃. These checks, and any counts of repeated searches, are from calculations in our DFT code, another code. On our DFT code's structures for 81 cases, VASP's barriers and energies differed from that code's by a mean 0.016 eV in r²SCAN+rVV10 (1.4% of their mean size), by 0.009 eV or less in HSE06-D3(BJ) and RPBE (under 1%), and by 0.031 eV in rev-vdW-DF2 (3%). In the 38 quickest of 64 cases that were repeated whole, r²SCAN+rVV10's values differed by a median 0.013 eV (1%). But three of those searches ended with another path or site, and had values up to fourfold, or 1.5 eV, apart.", "In 97 random steps of this kind, searched with one potential, a second search with twice the tries found a path more than 0.1 eV lower, or one with no barrier, in 16, where barriers averaged 0.9 eV. Three slower ones hadn't ended, and neither search can find a mechanism that wasn't among its routes.", "In our DFT code, a finer k-mesh moved barriers and reaction energies by under 0.01 eV on average (under 1%), and by 0.17 eV at most.", "Energies are electronic ones, extrapolated to no smearing, with no zero-point, thermal or entropy terms and no spin–orbit coupling. They hold for this slab and coverage, and the slab's size wasn't varied for this case."], "doubts": ["Some of these results are doubtful; see the notes after them."], "reacting_bonds": {"site_and_mechanism": "at the grafted Ga, with the molecule's proton passed on by an OH bonded to one Si", "bonds_to_form": ["Ga112–O121", "H123–O105", "H109–C117"], "bonds_to_break": ["O121–H123", "O105–H109", "Ga112–C117"]}, "outcome": "One saddle was found on the path.", "values": [{"quantity": "barrier", "definition": "The energy of the saddle less that of the adsorbed complex. The path itself starts 0.09 eV above the latter, and no barrier between those two was calculated.", "eV": {"r²SCAN+rVV10": 1.05, "CCSD(T) on a cluster": 1.42, "HSE06-D3(BJ)": 1.21, "rev-vdW-DF2": 1.06, "RPBE": 1.32, "ωB97M-V on a cluster": 1.35}, "agreement": "The slab's 3 methods with dispersion span 0.16 eV, or 15% of r²SCAN+rVV10's value.", "zero_point_term_to_add_eV": {"r²SCAN+rVV10": -0.15}}, {"quantity": "saddle's energy from the gas", "definition": "The energy of the saddle less that of the reactants apart. It's negative where the saddle lies below the gas's level.", "eV": {"r²SCAN+rVV10": 0.19, "CCSD(T) on a cluster": 0.62, "HSE06-D3(BJ)": 0.41, "rev-vdW-DF2": 0.26, "RPBE": 0.87, "ωB97M-V on a cluster": 0.57}, "agreement": "The slab's 3 methods with dispersion agree on the sign, and span 0.22 eV, or 116% of r²SCAN+rVV10's value. RPBE, without dispersion, has the same sign as r²SCAN+rVV10.", "zero_point_term_to_add_eV": {"r²SCAN+rVV10": -0.08}}, {"quantity": "reverse barrier", "definition": "The energy of the saddle less that of the path's end.", "eV": {"r²SCAN+rVV10": 0.96, "CCSD(T) on a cluster": 1.27, "HSE06-D3(BJ)": 1.03, "rev-vdW-DF2": 0.94, "RPBE": 1.25, "ωB97M-V on a cluster": 1.22}, "agreement": "The slab's 3 methods with dispersion span 0.09 eV, or 9% of r²SCAN+rVV10's value.", "zero_point_term_to_add_eV": {"r²SCAN+rVV10": -0.13}}, {"quantity": "adsorption energy", "definition": "The energy of the adsorbed complex less that of the reactants apart. It's negative where the gas binds. The value includes a change of the surface's own, in which O104–Ga112 parted. Only places near the reacting sites were searched.", "eV": {"r²SCAN+rVV10": -0.87, "CCSD(T) on a cluster": -0.8, "HSE06-D3(BJ)": -0.81, "rev-vdW-DF2": -0.8, "RPBE": -0.44, "ωB97M-V on a cluster": -0.78}, "agreement": "The slab's 3 methods with dispersion agree on the sign, and span 0.07 eV, or 8% of r²SCAN+rVV10's value. RPBE, without dispersion, has the same sign as r²SCAN+rVV10.", "zero_point_term_to_add_eV": {"r²SCAN+rVV10": 0.07}}, {"quantity": "reaction energy", "definition": "The energy of the products apart less that of the reactants apart. It's negative where the step releases energy. The surface after was relaxed from this path's end, and may not be in its lowest form.", "eV": {"r²SCAN+rVV10": -0.93, "CCSD(T) on a cluster": -0.84, "HSE06-D3(BJ)": -0.78, "rev-vdW-DF2": -0.84, "RPBE": -0.7, "ωB97M-V on a cluster": -0.82}, "agreement": "The slab's 3 methods with dispersion agree on the sign, and span 0.15 eV, or 16% of r²SCAN+rVV10's value. RPBE, without dispersion, has the same sign as r²SCAN+rVV10.", "zero_point_term_to_add_eV": {"r²SCAN+rVV10": 0.0}}, {"quantity": "reaction energy to the lowest product found", "definition": "The same equation's energy, to the lowest product of a separate search over sites and conformers, which a learned potential proposed and DFT relaxed. No path to that product was calculated. This case's series take this value. Its route or site, before it relaxed: at the grafted Ga, with the molecule's proton passed on by an OH bonded to one Ga and one Si. In it O104 is bonded to H123, Si81 and Ga112; Ga112 is bonded to O98, O121, C117 and O104; O121 is bonded to O122 and Ga112; H123 is bonded to O104.", "eV": {"r²SCAN+rVV10": -1.16, "HSE06-D3(BJ)": -0.99, "rev-vdW-DF2": -1.05, "RPBE": -0.94}, "agreement": "The slab's 3 methods with dispersion agree on the sign, and span 0.17 eV, or 15% of r²SCAN+rVV10's value. RPBE, without dispersion, has the same sign as r²SCAN+rVV10."}, {"quantity": "reaction energy before anything leaves", "definition": "The energy of the path's end less that of the reactants apart.", "eV": {"r²SCAN+rVV10": -0.77, "CCSD(T) on a cluster": -0.65, "HSE06-D3(BJ)": -0.62, "rev-vdW-DF2": -0.67, "RPBE": -0.38, "ωB97M-V on a cluster": -0.64}, "agreement": "The slab's 3 methods with dispersion agree on the sign, and span 0.15 eV, or 19% of r²SCAN+rVV10's value. RPBE, without dispersion, has the same sign as r²SCAN+rVV10.", "zero_point_term_to_add_eV": {"r²SCAN+rVV10": 0.05}}, {"quantity": "desorption energy of what leaves", "definition": "The energy of the products apart less that of the path's end. It includes the surface's relaxation afterwards, and no barrier to it was searched for.", "eV": {"r²SCAN+rVV10": -0.16, "CCSD(T) on a cluster": -0.18, "HSE06-D3(BJ)": -0.16, "rev-vdW-DF2": -0.17, "RPBE": -0.33, "ωB97M-V on a cluster": -0.17}, "agreement": "The slab's 3 methods with dispersion agree on the sign, and span 0.01 eV, or 6% of r²SCAN+rVV10's value. RPBE, without dispersion, has the same sign as r²SCAN+rVV10.", "zero_point_term_to_add_eV": {"r²SCAN+rVV10": -0.05}}], "rate_constants": {"about": "log₁₀ of rates in s⁻¹ over one saddle at one site, by harmonic transition-state theory. Each takes its method's energies, and r²SCAN+rVV10's quantum vibrations of the atoms that the zero-point terms cover, with those under 50 cm⁻¹ raised to that. The spread is that of the methods with dispersion. It isn't the whole error, since tunnelling, other paths, anharmonic motion and the other atoms' entropy are left out. None is given where a barrier is too low for the theory, or from a molecule that the method binds by under 3kT. They haven't been checked against measurements, and aren't rates of growth or etching.", "tables": [{"of": "From the gas over the saddle. It's for a free site and an ideal gas at 1 Torr, and holds while adsorbed molecules mostly desorb again. None is given where they would mostly fill the site.", "rates": [{"celsius": 100, "log10_per_second": {"r²SCAN+rVV10": -1.0, "CCSD(T) on a cluster": -6.8, "HSE06-D3(BJ)": -4.0, "rev-vdW-DF2": -2.0, "RPBE": -10.3, "ωB97M-V on a cluster": -6.2}, "spread_in_decades": 5.8}, {"celsius": 200, "log10_per_second": {"r²SCAN+rVV10": -0.8, "CCSD(T) on a cluster": -5.4, "HSE06-D3(BJ)": -3.1, "rev-vdW-DF2": -1.6, "RPBE": -8.1, "ωB97M-V on a cluster": -4.9}, "spread_in_decades": 4.6}, {"celsius": 300, "log10_per_second": {"r²SCAN+rVV10": -0.6, "CCSD(T) on a cluster": -4.4, "HSE06-D3(BJ)": -2.5, "rev-vdW-DF2": -1.3, "RPBE": -6.6, "ωB97M-V on a cluster": -4.0}, "spread_in_decades": 3.8}, {"celsius": 400, "log10_per_second": {"r²SCAN+rVV10": -0.5, "CCSD(T) on a cluster": -3.7, "HSE06-D3(BJ)": -2.1, "rev-vdW-DF2": -1.1, "RPBE": -5.6, "ωB97M-V on a cluster": -3.4}, "spread_in_decades": 3.2}]}, {"of": "From the adsorbed complex over the saddle. The molecule can desorb instead, so this doesn't rank gases by how readily they react.", "rates": [{"celsius": 100, "log10_per_second": {"r²SCAN+rVV10": -1.0, "CCSD(T) on a cluster": -5.9, "HSE06-D3(BJ)": -3.1, "rev-vdW-DF2": -1.1, "RPBE": -4.5, "ωB97M-V on a cluster": -5.0}, "spread_in_decades": 4.9}, {"celsius": 200, "log10_per_second": {"r²SCAN+rVV10": 1.5, "CCSD(T) on a cluster": -2.3, "HSE06-D3(BJ)": -0.2, "rev-vdW-DF2": 1.4, "RPBE": -1.3, "ωB97M-V on a cluster": -1.6}, "spread_in_decades": 3.8}, {"celsius": 300, "log10_per_second": {"r²SCAN+rVV10": 3.1, "CCSD(T) on a cluster": 0.0, "HSE06-D3(BJ)": 1.7, "rev-vdW-DF2": 3.1, "RPBE": 0.8, "ωB97M-V on a cluster": 0.5}, "spread_in_decades": 3.1}, {"celsius": 400, "log10_per_second": {"r²SCAN+rVV10": 4.3, "CCSD(T) on a cluster": 1.6, "HSE06-D3(BJ)": 3.1, "rev-vdW-DF2": 4.2, "RPBE": 2.3, "ωB97M-V on a cluster": 2.1}, "spread_in_decades": 2.7}]}]}, "notes": ["HSE06-D3(BJ)'s exact exchange is on VASP's coarser grid (PRECFOCK = Fast). "], "states": {"about": "All of these are r²SCAN+rVV10's, unless a key names another method. An atom's number is its place in the cell, and a bonded neighbour is any atom within about 1.3 times the sum of the covalent radii, which at a saddle can be a mere contact. Energies count from the surface before the step, with any arriving gas far away. An imaginary wavenumber is from DFT's curvature along a direction that the optimiser's model gave, so its size is roughly a lower limit. Stiff vibrations are the harmonic ones above 1300 cm⁻¹, of the atoms around the reacting bonds alone. A slab's gap and edges are those of the whole thin slab at its k-points, surface states and underside included, so they aren't the material's own. Where a molecule has no bound empty level, its LUMO is a state of its box. The dipole is the whole cell's, and is positive where its positive end is on top. Bader's charges are from VASP's smooth valence density, in basins that critic2 found, and in tests lay up to 0.23 e from those of our DFT code (about 6% of Si's, and 10% of H's). ", "in_order": [{"state": "the surface before the step", "is": "a minimum", "lengths_Å": {"H109–C117": 2.67, "O105–H109": 0.97, "Ga112–C117": 1.95}, "bonded_neighbours_Å": {"O105": "H109 0.97, Si82 1.63", "H109": "O105 0.97", "Ga112": "O98 1.88, O104 2.24, C113 1.95, C117 1.95", "C117": "H118 1.09, H120 1.09, H119 1.09, Ga112 1.95"}, "bader_charges_e": {"O105": -1.49, "H109": 0.69, "Ga112": 1.48, "C117": -0.31}, "gap_eV": {"r²SCAN+rVV10": 5.27, "HSE06-D3(BJ)": 6.05}, "band_edges_from_the_vacuum_eV": {"r²SCAN+rVV10": {"highest_filled": -6.75, "lowest_empty": -1.49}, "HSE06-D3(BJ)": {"highest_filled": -7.37, "lowest_empty": -1.32}}, "dipole_e_Å": 0.03}, {"state": "the arriving gas", "is": "a molecule of H₂O₂", "lengths_Å": {"O121–H123": 0.97}, "stiff_vibrations_per_cm": [1327, 1430, 3727, 3729], "bonded_neighbours_Å": {"O121": "H123 0.97, O122 1.45", "H123": "O121 0.97"}, "bader_charges_e": {"O121": -0.61, "H123": 0.61}, "homo_lumo_gap_eV": {"r²SCAN+rVV10": 5.93, "HSE06-D3(BJ)": 7.35}}, {"state": "the adsorbed complex", "is": "a minimum off the path, the lowest that was found with the gas whole, which may lie at another site", "energy_eV": -0.87, "lengths_Å": {"O121–H123": 1.0, "O121–Ga112": 2.1, "H123–O104": 1.66}, "bonded_neighbours_Å": {"O104": "H108 0.96, Si81 1.64", "Ga112": "O98 1.90, O121 2.10, C113 1.95, C117 1.95", "O121": "H123 1.00, O122 1.45, Ga112 2.10", "H123": "O121 1.00"}, "bader_charges_e": {"O104": -1.46, "Ga112": 1.48, "O121": -0.73, "H123": 0.69, "sum over the atoms from the gas": 0.0}, "gap_eV": {"r²SCAN+rVV10": 5.06, "HSE06-D3(BJ)": 5.83}, "dipole_e_Å": -0.02, "other_bonds_since_the_reactants": "O104–Ga112 parted"}, {"state": "the path's start", "is": "a minimum", "energy_eV": -0.77, "lengths_Å": {"Ga112–O121": 2.2, "H123–O105": 1.74, "H109–C117": 2.35, "O121–H123": 0.99, "O105–H109": 0.97, "Ga112–C117": 1.96}, "other_bonds_since_the_reactants": "O104–Ga112 parted"}, {"state": "the saddle", "is": "a saddle", "energy_eV": 0.19, "lengths_Å": {"Ga112–O121": 2.02, "H123–O105": 1.3, "H109–C117": 1.32, "O121–H123": 1.12, "O105–H109": 1.34, "Ga112–C117": 2.15}, "angles_deg": {"H123–O121–Ga112": 98, "C117–Ga112–O121": 94, "O121–H123–O105": 157, "H109–O105–H123": 85, "O105–H109–C117": 163, "Ga112–C117–H109": 73}, "imaginary_wavenumber_per_cm": 1130, "bonded_neighbours_Å": {"O105": "Si82 1.60", "H109": "C117 1.32", "Ga112": "O98 1.83, O121 2.02, C113 1.93, C117 2.15", "C117": "H120 1.09, H118 1.10, H119 1.10, H109 1.32, Ga112 2.15", "O121": "H123 1.12, O122 1.45, Ga112 2.02", "H123": "O121 1.12"}, "bader_charges_e": {"O105": -1.46, "H109": 0.41, "Ga112": 1.6, "C117": -0.59, "O121": -0.69, "H123": 0.67}, "gap_eV": {"r²SCAN+rVV10": 5.51, "HSE06-D3(BJ)": 6.81}, "dipole_e_Å": 0.23, "other_bonds_since_the_reactants": "O104–Ga112 parted"}, {"state": "the path's end", "is": "a minimum", "energy_eV": -0.77, "lengths_Å": {"Ga112–O121": 1.86, "H123–O105": 0.98, "H109–C117": 1.1, "O121–H123": 1.75, "O105–H109": 2.72, "Ga112–C117": 2.74}, "bonded_neighbours_Å": {"O105": "H123 0.98, Si82 1.60", "H109": "C117 1.10", "Ga112": "O98 1.79, O121 1.86, C113 1.92", "C117": "H118 1.09, H119 1.09, H120 1.09, H109 1.10", "O121": "O122 1.47, Ga112 1.86", "H123": "O105 0.98"}, "bader_charges_e": {"O105": -1.55, "H109": -0.01, "Ga112": 1.62, "C117": 0.0, "O121": -0.63, "H123": 0.73}, "gap_eV": {"r²SCAN+rVV10": 5.12, "HSE06-D3(BJ)": 6.59}, "dipole_e_Å": 0.32, "other_bonds_since_the_reactants": "O104–Ga112 parted"}, {"state": "the surface after the step", "is": "a minimum", "lengths_Å": {"Ga112–O121": 1.86, "H123–O105": 0.97, "O121–H123": 2.25}, "bonded_neighbours_Å": {"O105": "H123 0.97, Si82 1.66, Ga112 2.17", "Ga112": "O98 1.83, O121 1.86, O105 2.17, C113 1.92", "O121": "O122 1.47, Ga112 1.86", "H123": "O105 0.97"}, "bader_charges_e": {"O105": -1.49, "Ga112": 1.65, "O121": -0.63, "H123": 0.71}, "gap_eV": {"r²SCAN+rVV10": 4.47, "HSE06-D3(BJ)": 5.68}, "band_edges_from_the_vacuum_eV": {"r²SCAN+rVV10": {"highest_filled": -6.28, "lowest_empty": -1.81}, "HSE06-D3(BJ)": {"highest_filled": -7.29, "lowest_empty": -1.61}}, "dipole_e_Å": -0.25, "other_bonds_since_the_reactants": "O105–Ga112 formed, and O104–Ga112 parted"}, {"state": "the leaving gas", "is": "a molecule of CH₄", "lengths_Å": {"H109–C117": 1.09}, "bonded_neighbours_Å": {"H109": "C117 1.09", "C117": "H120 1.09, H109 1.09, H118 1.09, H119 1.09"}, "bader_charges_e": {"H109": -0.05, "C117": 0.11}, "homo_lumo_gap_eV": {"r²SCAN+rVV10": 9.68, "HSE06-D3(BJ)": 10.15}}]}, "structures": {"about": "Positions in Å of the reacting groups and the atoms that hold them, with the vacuum along +z. The slab is periodic in its plane, so two bonded atoms may be printed a cell apart. The minima and saddles are r²SCAN+rVV10's.", "the path's start": "Si82 3.40 2.76 12.78; O98 3.28 -1.27 13.80; O105 3.25 2.21 14.33; H109 4.10 2.22 14.80; Ga112 4.09 -1.05 15.49; C113 3.88 -2.75 16.42; C117 5.26 0.48 15.87; H118 6.14 0.13 16.40; H119 5.61 0.97 14.96; H120 4.75 1.20 16.52; O121 2.31 0.19 15.87; O122 1.19 -0.31 15.11; H123 2.55 1.00 15.35; H124 1.69 -0.75 14.38", "the saddle": "Si82 3.38 2.72 12.81; O98 3.26 -1.25 13.81; O105 3.28 2.05 14.26; H109 4.31 1.36 14.78; Ga112 3.95 -0.68 15.40; C113 4.34 -1.98 16.78; C117 5.31 0.98 15.53; H118 6.05 0.17 15.54; H119 5.83 1.76 14.96; H120 5.16 1.35 16.55; O121 2.32 0.46 15.75; O122 1.15 -0.19 15.20; H123 2.55 1.29 15.03; H124 1.54 -0.63 14.41", "the path's end": "Si82 3.43 2.75 12.85; O98 3.23 -1.39 13.80; O105 3.36 2.25 14.37; H109 5.10 0.32 15.14; Ga112 3.42 -1.14 15.56; C113 4.20 -2.38 16.80; C117 5.34 0.73 16.13; H118 6.04 0.07 16.64; H119 5.80 1.70 15.91; H120 4.46 0.93 16.74; O121 2.23 0.26 15.78; O122 1.00 -0.32 15.21; H123 2.77 1.57 14.75; H124 1.25 -0.47 14.28"}, "notes_on_the_results": {"doubts": ["The products apart lie below the path's end, so the surface or the molecule has rearranged, and the desorption energy is no plain binding energy."]}, "run_times": ["search for the lowest product with the learned potential PET-MAD and D3(BJ), 2 runs (124 to 125 atoms): 588 to 633 s each on 16 vCPUs (AMD EPYC).", "first guesses at the step's saddles with the learned potential PET-MAD and D3(BJ), 2 runs (124 to 125 atoms): 324 to 565 s each on 16 vCPUs (AMD EPYC, Intel Xeon).", "relaxations with a learned potential, and not DFT, 3 runs (119 to 124 atoms): 46 to 50 s each on one shared H100.", "checks of the proposed structures with the learned potential PET-MAD and D3(BJ), 3 runs (124 to 125 atoms): 81 to 616 s each on 8 vCPUs (AMD EPYC, Intel Xeon).", "search for the step's paths with the learned potential PET-MAD and D3(BJ) (124 atoms): 3,740 s on 16 vCPUs (Intel Xeon).", "searches for saddles and their ends with a learned potential, and not DFT, 3 runs (124 atoms): 34 to 101 s each on one shared H100.", "single points of a molecule or a capped cluster in HSE06-D3(BJ), ωB97M-V, r²SCAN+rVV10, in a triple-zeta basis, in PySCF, 4 runs (4 to 23 atoms): 15 to 239 s each on 8 vCPUs (AMD EPYC).", "CCSD(T) of a molecule or a capped cluster in a triple-zeta basis, with MP2 in a quadruple-zeta one, in PySCF, 2 runs (22 to 23 atoms): 1,311 to 1,535 s each on 16 vCPUs (AMD EPYC, Intel Xeon).", "CCSD(T) of a molecule or a capped cluster in a triple-zeta basis, with MP2 in a quadruple-zeta one, in PySCF, 2 runs (4 to 5 atoms): 9 to 10 s each on 8 vCPUs (AMD EPYC).", "single points of a molecule or a capped cluster in HSE06-D3(BJ), ωB97M-V, r²SCAN+rVV10, in a triple-zeta basis, in PySCF, 3 runs (27 atoms): 142 to 197 s each on 16 vCPUs (AMD EPYC).", "CCSD(T) of a molecule or a capped cluster in a triple-zeta basis, with MP2 in a quadruple-zeta one, in PySCF, in which at least one calculation stopped for want of memory, 3 runs (27 atoms): 66 to 187 s each on 16 vCPUs (AMD EPYC, Intel Xeon).", "CCSD(T) of a molecule or a capped cluster in a triple-zeta basis, with MP2 in a quadruple-zeta one, in PySCF, 3 runs (27 atoms): 1,298 to 2,432 s each on 32 vCPUs (AMD EPYC)."]}